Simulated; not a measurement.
{"formula": "CaPaF6", "space_group": "Fm-3m", "property": "effective masses", "method": {"name": "r²SCAN without spin–orbit coupling or phonons, as the bare bands' conductivity masses, averaged over each edge's carriers at 300 K", "program": "The DFT code and BoltzTraP2 26.3.1"}, "notes": ["The distance to the next band is the least at one k-point, among the states within 0.1 eV of the edge.", "A density-of-states mass is that of one band with both spins which would hold as many carriers.", "The moments are held in their order, which a real crystal may have lost at 300 K. Another order, even of nearly the same energy, can halve or double a heavy mass.", "Values are capped at 50 mₑ. A heavier mass is only rough, and the interpolation's noise can make it far too light.", "In reality an actinide's 5f bands are much changed by spin–orbit coupling and by correlation, which are left out, so the figures for any edge that is made of them are only a rough guide.", "The remaining notes are on the crystal's structure and ground state.", "Few compounds of Pa have been made, so a missing competing phase is likelier than usual.", "A partly filled 5f shell has several states in r²SCAN, and a calculation can end in one that is up to 0.1 eV per atom above the lowest, with another gap and another ranking of the magnetic orders.", "r²SCAN puts the filled 5f levels of protactinium too high and the empty ones too low, so the real gap may be much wider than r²SCAN's, as it was by 1.5 to 2 eV in our tests of three dioxides.", "With spin–orbit coupling a gap in r²SCAN is usually too narrow, so it needn't be nearer the real one than the gap without.", "r²SCAN can choose the wrong magnetic order, or give one to a crystal that really has none."], "caution": "Some of these results are doubtful; see the notes after them.", "structure": {"cell": {"a": 8.911}, "sites": [["Ca", "4a", 0, 0, 0], ["Pa", "4b", 0.5, 0.5, 0.5], ["F", "24e", 0.2529, 0, 0]], "relaxed_in": "r²SCAN", "starting_structure": "a calculated one from the Open Quantum Materials Database"}, "values": {"electron_mass_mₑ": "over 50", "electron_density_of_states_mass_mₑ": "over 50", "conduction_bottom_at": "L", "distance_to_the_next_conduction_band_of_its_spin_eV": 0.0, "distance_to_the_conduction_bottom_of_the_other_spin_eV": 0.03, "hole_mass_mₑ": "over 50", "hole_density_of_states_mass_mₑ": 32, "effective_density_of_valence_states_at_300_K_per_cm3": 4.5e+21, "valence_top_at": "W", "distance_to_the_next_valence_band_of_its_spin_eV": "over 3", "distance_to_the_valence_top_of_the_other_spin_eV": "over 3"}, "ground_state": {"method": "r²SCAN", "program": "dft", "energy_above_hull_meV_per_atom": 46, "magnetic_order": "ferromagnetic", "kind_of_order_is_decided_in_this_method": false}, "notes_on_the_results": {"notes": ["Electrons, whose edge lies at L: 63 mₑ in all directions. Their density-of-states mass, that of one band with both spins which would hold as many carriers as all their valleys do, is 54 mₑ. Two bands of one spin meet at the edge, to within 5 meV. The other spin's edge lies about 0.03 eV higher.", "The valence band comes within 0.02 eV of its top at L too.", "Holes, whose edge lies at W: 600 mₑ in all directions. Their band comes within 0.02 eV of that edge at L, where the gap counts as direct. Their density-of-states mass, that of one band with both spins which would hold as many carriers as all their valleys do, is 32.0 mₑ. At the edge's own wavevector, the next band of its spin lies 5.72 eV lower. Among the states within 0.1 eV of the edge, that vertical distance is no smaller. The other spin's edge lies about 5.65 eV lower.", "HSE06 puts the conduction bottom at Γ, so the electrons' masses may differ from these.", "The gap of these bands, 1.89 eV, is well under HSE06's, 3.54, so their edges may be other states than the real ones, or have other shapes.", "The remaining notes are on the crystal's structure and ground state.", "The ground state's moments on protactinium are the spins alone, without the orbital moments that spin–orbit coupling brings. The real moments on protactinium, and their order, may be quite different, or they may vanish.", "The magnetic order is undecided, since the lowest states are too close to rank with confidence."], "on_the_method": {"known_error": "We have no test on magnets or on bands as narrow as its electrons' and holes', whose masses depend strongly on the functional, and whose real carriers often hop as small polarons."}}, "run_times": {"this_property": ["r²SCAN single point with band energies, 2 runs (8 atoms, 6×6×6 k-mesh, spin-polarised): 8 s (bands at 1 k-point) and 13 s (bands at 20 k-points) on 4 vCPUs (Intel Xeon).", "r²SCAN single point with band energies, 3 runs (8 atoms, 6×6×6 k-mesh, spin-polarised): from 12 s (bands at 103 k-points) to 19 s (bands at 320 k-points) on 16 vCPUs (Intel Xeon), summing to 45 s.", "BoltzTraP2, band interpolation and Boltzmann transport (8 atoms, 12 bands, 83 irreducible k-points): 9 s on 4 vCPUs (Intel Xeon).", "Together these used 14 vCPU-minutes."]}}